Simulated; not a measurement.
{"formula": "InGaAs2", "space_group": "P-4m2", "property": "point defect", "of": {"defect": "Ga vacancy"}, "method": {"name": "HSE06 supercell at one k-point, with the atoms held where r²SCAN+rVV10 left them after a search in PBEsol, and corrected for its size", "program": "VASP 6.6.1, with our DFT code for the band gap and the permittivities, and pydefect 0.10.1 for the correction", "known_error": "This sort of defect wasn't checked systematically, but donors' levels deeper than 0.1 eV were 0.3 eV from measured ones on average, and anion vacancies' 0.5 eV."}, "notes": ["At a charge of −1 or above, the vacancy's holes can bond the anions around it in many ways. So further starting structures brought those anions together, or moved one towards the empty site. The most promising new structures, if any, were also relaxed in r²SCAN+rVV10, and count where it finds them clearly lower. A still lower one isn't ruled out.", "A shallow level's depth isn't the hybrid's own, since the model takes its mass and permittivity from the study in r²SCAN."], "caution": "Some of these results are doubtful; see the notes after them.", "structure": {"cell": {"a": 4.136, "c": 5.898}, "sites": [["In", "1a", 0, 0, 0], ["Ga", "1c", 0.5, 0.5, 0.5], ["As", "2g", 0, 0.5, 0.2702]], "relaxed_in": "r²SCAN+rVV10", "starting_structure": "a calculated one from the Materials Project"}, "values": {"host_band_gap_eV": 0.7, "stable_charges": [1, 0], "transition_levels": [{"charges": "+1/0", "above_valence_band_eV": 0.7, "below_conduction_band_eV": 0.0, "kind": "shallow donor"}]}, "ground_state": {"method": "r²SCAN+rVV10", "program": "our DFT code", "energy_above_hull_meV_per_atom": 23, "magnetic_order": "none"}, "notes_on_the_results": {"notes": ["Charges from +1 to −3 were calculated, in a supercell of 48 atoms whose images lie 11.0 Å apart. There, at one mean-value k-point, away from Γ, VASP relaxed 25 defect structures with PBEsol, and then, with r²SCAN+rVV10, the best at each charge that the defect held. A relaxation stops, often at its first step in the second functional, once it is predicted to gain under 4 meV more in the first or 8 meV in the second, and that gain is counted. One that runs out of steps may have up to 50 meV left. The size correction (after Kumagai and Oba) uses a static permittivity of 14.7 to 15.3 by axis. Across a direct gap of only 0.37 eV that permittivity may be too large, and so the correction too small.", "VASP then ran HSE06 on five of the defect's structures and on the perfect cell, with the atoms held. Those are the states that were stable in r²SCAN or might become so, and the hybrid hasn't tested any other charge. The valence-band top is the perfect cell's highest level, moved by r²SCAN's step from its k-point to the true top, and the gap of 0.7 eV is HSE06's by our DFT code.", "As the Fermi level rises through the gap, the defect's charge goes from +1 to 0. (+1/0) is shallow: no deeper state of its electron was found, and a hydrogen-like model with a calculated band mass of 0.058 free-electron masses binds it by under 0.01 eV. No negative state was found to be stable in the gap (though the crossing (+1/−3) lies only 0.01 eV inside the conduction band).", "Counting from the valence-band top, the study from r²SCAN+rVV10's energies, in the same gap, has (+1/−3) at 0.54 eV.", "At a charge of +1, one As atom nearby moves 2.4 Å, into the empty site, and then has 3 As at 2.48 to 2.52 Å.", "At a charge of +1 it has in effect become As on Ga's site beside a vacancy of As. No barrier to that change was calculated, so a plain vacancy may persist, with other levels. With so narrow a gap in r²SCAN the bands are far from parabolic, so the band mass is rough, and so is a shallow level's depth. Only the nearest neighbours are listed, so longer bonds may be left out.", "The remaining notes are on the crystal's structure and ground state.", "Another structure of this formula, one from Alexandria in space group I-42d, lies 15 meV per atom below the crystal.", "In r²SCAN+rVV10, a gap as narrow as this crystal's is often half the real one, or less."]}, "run_times": {"this_property": ["Our DFT code, r²SCAN single point, 2 runs (4 atoms): 5 s (96 k-points) and 10 s (392 k-points) on 4 vCPUs (AMD EPYC).", "Our DFT code, r²SCAN single point with band energies, 4 runs (4 atoms): from 6 s (216 k-points, bands at 3 k-points) to 14 s (216 k-points, bands at 138 k-points) on 4 vCPUs (AMD EPYC), summing to 34 s.", "Our DFT code, HSE06 single point with band energies (4 atoms, 245 k-points, bands at 1 k-point): 33 s on 16 vCPUs (AMD EPYC).", "Our DFT code, r²SCAN DFPT Γ-point phonons, permittivity and Born charges with their ground state (4 atoms, 392 k-points, further k-points of its own for the field's response): 38 s on 16 vCPUs (AMD EPYC).", "pydefect, finite-size charge corrections, 32 runs: 2 to 3 s each on 4 vCPUs, summing to 72 s.", "Its runs, timed or not, include those on the perfect crystal, and the semilocal search for the defect's structures."]}}